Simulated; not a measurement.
{"formula": "LiRhI4", "space_group": "C2/m", "property": "relaxed structure and formation energy", "method": {"name": "r²SCAN+rVV10", "program": "our DFT code", "known_error": "On layered crystals in our tests, it missed measured formation enthalpies by 0.08 eV per atom and volumes by 1.9% on average. Its competing phases and elements may have used any of our builds. Put on one zero, their energies agreed within 0.13 meV per atom in nine of ten, but about one magnetic run in fifty ended in another state."}, "notes": ["A learned potential took the relaxation's first steps, and DFT finished it. No distortion of lower symmetry was looked for, except any that an order of spins or orbitals brings, so the crystal may be unstable against one.", "The values with spin–orbit coupling rest on a further run, with no atom moved. All the others leave it out. In our tests on six compounds, our DFT code and VASP differed by 0.01 eV per atom on average in the coupling's effect on the formation energy.", "The hull is built from a list of measured and predicted phases of these elements, in the same method. Most of those were relaxed by a learned potential and then loosely by DFT, which in a few left the potential's cell as it was.", "In our tests the cohesive energies of 22 transition metals missed by 0.4 eV per atom on average, and a compound carries its elements' errors in proportion.", "A label such as I1 counts that element's sites, in the structure's order.", "The formation energy is relative to bcc Li, fcc Rh and solid I₂.", "Our list of phases has no other structure of this formula, so none was compared."], "caution": "Some of these results are doubtful; see the notes after them.", "structure": {"cell": {"a": 12.917, "b": 3.994, "c": 7.066, "beta": 99.96}, "sites": [["Li", "2a", 0, 0, 0], ["Rh", "2d", 0, 0.5, 0.5], ["I", "4i", 0.1161, 0, 0.3905], ["I", "4i", 0.375, 0, 0.1503]], "relaxed_in": "r²SCAN+rVV10", "before_relaxation": {"source": "a calculated one from the Alexandria database", "space_group": "C2/m", "cell": {"a": 13.428, "b": 4.051, "c": 7.185, "beta": 98.48}, "sites": [["Li", "2a", 0, 0, 0], ["Rh", "2d", 0, 0.5, 0.5], ["I", "4i", 0.111, 0, 0.3876], ["I", "4i", 0.3808, 0, 0.1583]]}}, "values": {"formation_energy_eV_per_atom": -0.658, "energy_above_hull_meV_per_atom": 34, "cohesive_energy_eV_per_atom": 2.87, "band_gap_eV": 0.61, "gap_is_direct": false, "least_direct_gap_eV": 1.2, "density_g_per_cm3": 5.71, "volume_Å3_per_atom": 29.92, "magnetic_order": "none", "formation_energy_with_spin_orbit_eV_per_atom": -0.645, "band_gap_with_spin_orbit_eV": 0.61, "least_direct_gap_with_spin_orbit_eV": 1.11, "dimensions_of_bonding": 2, "is_polar": false, "nearest_neighbours_Å": {"Rh–I": 2.69, "Li–I": 2.88}, "neighbours": {"Li": "6 I (4 at 2.88 and 2 at 2.90 Å) [LiI₆ octahedron, angles 83 to 97°]", "Rh": "6 I (4 at 2.69 and 2 at 2.71 Å) [RhI₆ octahedron, angles 84 to 96°]", "I1": "2 Rh at 2.69 Å and 1 Li at 2.90 Å", "I2": "1 Rh at 2.71 Å and 2 Li at 2.88 Å"}, "shortest_distances_of_other_pairs_Å": {"Li–Li": 3.99, "Rh–Rh": 3.99}, "lowest_mixture_of_other_formulas": [{"formula": "RhI3", "space_group": "C2/m", "share_of_atoms": 0.667, "formation_energy_eV_per_atom": -0.356, "structure_is_from": "the Materials Project"}, {"formula": "LiI", "space_group": "Fm-3m", "share_of_atoms": 0.333, "formation_energy_eV_per_atom": -1.365, "structure_is_from": "the Materials Project"}], "energy_above_that_mixture_meV_per_atom": 34}, "notes_on_the_results": {"notes": ["With a gap as narrow as this crystal's, r²SCAN+rVV10 can put the wrong valley lowest, as it does in Ge.", "Through its 6 I, Li shares edges with 2 Li and 4 Rh. Through its 6 I, Rh shares edges with 4 Li and 2 Rh.", "The strongest bonds, judged by their lengths, form layers, and the shortest contact between those is I–I at 4.00 Å.", "No moments survive from a start with parallel spins.", "The band gap is indirect, from the zone-boundary point k = (1, 0, 0) to a point near k = (0.89, 0.26, 0.22). The least direct gap lies at a point near k = (0.47, 0.14, 0.21). Here k is in the reciprocal axes of the conventional cell.", "In our tests on compounds of Rh, Ir, Pd, Pt or Au with oxygen or a halogen, so narrow a gap in r²SCAN+rVV10 was typically 45 to 65% narrower than HSE06's, which may itself be too wide."]}, "run_times": {"relaxation_and_ground_state": ["The learned potential PET-MAD, first guess at the structure, which DFT may not use (6 atoms): 12 s on 4 vCPUs (Intel Xeon).", "Our DFT code, r²SCAN+rVV10 single point, 3 runs (6 atoms): from 12 s (80 k-points) to 17 s (288 k-points) on 4 vCPUs (Intel Xeon), summing to 45 s.", "Our DFT code, r²SCAN+rVV10 relaxation, 2 runs (6 atoms): 8 s (225 k-points, 2 steps) and 10 s (96 k-points, 7 steps) on 16 vCPUs (Intel Xeon).", "Our DFT code, r²SCAN+rVV10 single point with band energies (6 atoms, 128 k-points, bands at 199 k-points): 8 s on 16 vCPUs (Intel Xeon).", "Our DFT code, r²SCAN+rVV10 single point with band energies, 2 runs (6 atoms, 128 k-points): 15 s (bands at 15 k-points) and 18 s (bands at 45 k-points) on 4 vCPUs (Intel Xeon).", "Our DFT code, r²SCAN+rVV10+SOC single point with band energies (6 atoms, 80 k-points, bands at 14 k-points): 10 s on 16 vCPUs (Intel Xeon).", "Together these used 16 vCPU-minutes."]}}